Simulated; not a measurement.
{"material": "amorphous SiO₂/largely crystalline HfO₂ with an oxide layer of 50% Ca and 50% Sc", "family": "dipole layers between amorphous silica and largely crystalline hafnia", "design": {"dopant": "Sc", "codopant": "Ca", "share": 50}, "added_cations_1e14_per_cm2": {"Ca": 3.63, "Sc": 3.63}, "method": "Learned potentials made this structure. NEP89 quenched the two films, and PET-MAD relaxed them, and then, with every mass set to 25 u, melted the middle of the stack at 5000 K, held it at 3200 K for 4.5 ps, cooled it to 1400 K in 9 ps and then to 100 K, and relaxed it. r²SCAN at 500 eV (PAW, Γ point, dipole correction) then relaxed it for up to 12 steps, towards 0.12 eV/Å. Atoms tagged 0 stayed where the potentials put them, and those tagged 2 moved as one body. The undoped stacks' and crystalline oxides' values were calculated beforehand in the DFT code, with the same PAW files. A threshold shift is the vacuum step of a blank, which is the same stack with a layer of HfO₂, less this stack's.", "check_against_measurements": "This method missed its check: for six elements, differences between mean shifts were 0.32 V off, where 0.25 was allowed and predicting no change gives 0.44. That supports a large change's direction, and not its size. The other quantities are unchecked. No measured shift was compared for Ca. Measured with Sc alone, in other stacks: −0.05 V for a whole film of its oxide, with fixed charge taken out (Adachi et al., ECS Transactions 11(4), 157, 2007).", "limits": "There is no silicon channel, gate metal or fixed charge, and the layer was put at the interface by hand. The potentials have no explicit long-range electrostatics. PET-MAD's energies favour large dipoles more than r²SCAN's do, so it probably exaggerates differences between layers. The slab's free faces can set its gap. The melt's height is fixed by an assumed volume for each oxide, which the added thickness mostly repeats.", "note": "This is one small glass. Its step scatters from glass to glass by 0.6 to 1.2 V, depending on the layer, so only the mean of many is a prediction. A state's shares are as the DFT code divides it among the atoms, and another division would give other shares.", "zero_of_the_shifts": "The blank only adds HfO₂ to HfO₂, which should shift nothing, yet its vacuum step lies 0.26 ± 0.05 V from that of the stack with no layer, for an unknown cause. So the zero of these shifts is unsure by about that much, and those from the blank were mostly more negative than the measured ones.", "threshold_shift_of_all_cells_V": {"mean": -0.496, "standard_error": 0.076, "cells": 128, "mean_from_the_stack_with_no_layer": -0.231}, "r2SCAN": {"vacuum_step_hafnia_less_silica_eV": -0.523, "slab_gap_eV": 4.173, "highest_filled_state_shares": {"O": 0.93, "Si": 0.0, "Hf": 0.04, "Ca": 0.01, "Sc": 0.02}, "lowest_empty_state_shares": {"O": 0.39, "Si": 0.0, "Hf": 0.61, "Ca": 0.0, "Sc": 0.0}, "threshold_shift_V": -1.061, "largest_force_left_eV_per_angstrom": 0.075, "dopants": {"Ca": {"effective_coordination_number": 5.06, "oxygen_bond_angstrom": 2.338, "share_of_its_oxygens_on_Si": 0.74, "share_of_its_oxygens_on_Hf": 0.42}, "Sc": {"effective_coordination_number": 4.65, "oxygen_bond_angstrom": 2.051, "share_of_its_oxygens_on_Si": 0.42, "share_of_its_oxygens_on_Hf": 0.68}}, "Si_O_Si_bridges": 41, "oxygens_on_one_Si": 14, "O_O_bonds": 0}, "structure_from_the_learned_potentials": {"cell_angstrom": [10.5, 10.5, 29.0], "elements": "O O Si O O O O Si O O O Si O O O Si O Si Si O O O O O O O Si O Si Si O O O Si O O Si O Si O Si O O O O Si O O Si O Si O O O O Si O O Si O O Si Si O O Si Si O Si Si O O O Hf O Hf O Hf Hf Hf Hf Hf O O O O O Hf O O O O O O O Hf O Hf O Hf O Hf O O Hf O Hf O Hf O O O Hf O O O O Hf O O O O O Hf O Hf Hf O O O Hf O Hf O O O O Hf O Hf O O O O O O O Ca Ca Sc O O Sc Sc Ca Sc O O O O O Ca", "tags": "011101100111100111110100110110010101000001100110000011000111101100001101111222121222221211121211222122211122121111222122121211211211111122222121111111111111111111", "positions_angstrom": [[8.967, 6.445, 8.412], [5.766, 9.257, 10.805], [0.531, 4.816, 11.47], [4.658, 6.766, 10.019], [9.405, 0.626, 8.298], [7.539, 8.63, 12.851], [9.548, 4.816, 10.621], [9.169, 3.607, 6.543], [5.308, 5.463, 5.584], [8.977, 5.148, 17.033], [6.497, 1.121, 11.55], [6.7, 8.151, 11.597], [1.593, 3.81, 10.68], [7.286, 8.563, 8.176], [1.901, 3.538, 7.825], [8.042, 1.716, 11.888], [7.144, 0.326, 9.26], [2.076, 4.36, 9.204], [8.712, 0.086, 9.58], [2.732, 9.572, 9.935], [4.008, 9.13, 7.665], [3.688, 4.593, 9.28], [6.119, 5.39, 8.017], [0.86, 5.498, 9.085], [2.256, 1.19, 14.092], [9.061, 2.577, 18.815], [3.455, 10.267, 8.66], [9.08, 6.539, 14.64], [2.725, 9.522, 11.546], [6.698, 5.622, 6.465], [3.082, 10.198, 5.503], [9.09, 1.049, 10.811], [2.336, 0.606, 7.836], [5.873, 0.306, 10.25], [7.866, 4.524, 6.118], [2.472, 3.885, 14.075], [9.377, 0.523, 6.671], [7.292, 7.122, 6.109], [1.704, 3.716, 6.222], [3.676, 7.601, 5.369], [1.979, 0.696, 6.242], [1.306, 9.747, 12.277], [3.235, 7.994, 11.988], [3.804, 6.419, 7.549], [4.608, 0.813, 9.183], [3.841, 4.194, 13.313], [3.719, 0.2, 12.073], [8.884, 2.026, 6.219], [8.414, 7.812, 9.086], [9.402, 3.874, 8.128], [4.685, 5.792, 8.74], [0.396, 0.261, 6.094], [7.695, 3.259, 12.072], [4.973, 4.649, 14.359], [2.661, 4.949, 5.66], [9.754, 5.168, 9.033], [0.123, 4.007, 5.861], [0.85, 6.305, 11.828], [8.181, 5.606, 15.658], [3.695, 5.342, 12.159], [7.616, 7.323, 10.478], [7.172, 8.71, 6.542], [0.938, 4.331, 14.328], [4.239, 2.677, 12.815], [8.358, 9.813, 6.173], [4.127, 9.036, 6.048], [3.829, 6.07, 5.966], [2.122, 2.226, 5.666], [4.25, 6.762, 11.6], [3.726, 1.177, 13.387], [5.762, 9.239, 5.876], [9.29, 9.045, 9.683], [2.406, 3.769, 17.816], [4.27, 3.003, 18.188], [3.516, 6.617, 19.27], [3.807, 9.459, 22.096], [0.305, 5.578, 23.576], [2.054, 1.622, 23.199], [3.82, 8.173, 18.048], [7.302, 4.215, 22.106], [5.5, 5.747, 19.483], [2.055, 6.874, 23.204], [9.045, 5.625, 21.624], [7.307, 8.023, 23.631], [9.043, 0.374, 21.613], [0.305, 8.02, 23.627], [3.804, 9.504, 20.007], [0.304, 4.212, 22.101], [7.256, 4.696, 19.886], [5.88, 7.52, 18.576], [8.548, 7.109, 19.062], [5.558, 8.344, 21.815], [5.965, 1.737, 18.254], [2.054, 5.624, 21.621], [9.022, 10.296, 17.854], [0.362, 9.71, 16.932], [7.302, 2.77, 23.628], [7.304, 9.461, 22.096], [9.051, 3.098, 21.812], [9.098, 5.235, 19.177], [9.054, 8.344, 21.812], [0.304, 9.46, 22.098], [7.299, 0.328, 23.57], [1.996, 9.112, 18.166], [5.698, 0.604, 16.232], [7.297, 9.958, 19.758], [9.05, 1.624, 23.198], [5.553, 3.098, 21.815], [0.124, 0.407, 13.617], [5.556, 5.626, 21.622], [3.987, 4.263, 19.956], [6.946, 9.408, 16.151], [9.051, 0.801, 19.532], [3.674, 1.554, 19.527], [3.806, 0.325, 23.569], [2.056, 3.095, 21.809], [0.305, 2.768, 23.622], [7.703, 8.555, 17.98], [5.552, 0.375, 21.611], [3.805, 8.019, 23.626], [4.921, 9.889, 17.769], [2.055, 8.345, 21.812], [0.286, 4.406, 20.035], [5.556, 6.874, 23.209], [1.312, 1.04, 17.809], [2.121, 0.189, 19.455], [5.552, 1.62, 23.199], [0.216, 0.726, 15.595], [3.921, 1.928, 16.508], [0.296, 0.327, 23.569], [5.372, 0.33, 19.501], [7.826, 4.311, 14.805], [2.028, 5.142, 19.27], [9.306, 8.19, 16.711], [6.965, 6.645, 15.98], [1.202, 8.341, 15.8], [7.301, 5.578, 23.586], [9.053, 6.875, 23.208], [3.801, 2.767, 23.628], [3.805, 4.211, 22.103], [2.052, 0.372, 21.616], [0.234, 10.203, 19.994], [3.804, 5.577, 23.578], [5.31, 4.734, 17.696], [7.113, 1.78, 15.799], [0.097, 4.083, 12.908], [9.864, 9.225, 14.051], [6.428, 2.77, 13.982], [8.347, 5.247, 12.65], [0.242, 6.706, 16.401], [4.947, 0.712, 14.344], [8.823, 1.255, 13.256], [8.156, 8.47, 14.763], [5.144, 5.832, 15.998], [1.071, 7.699, 13.505], [1.893, 2.089, 16.173], [1.084, 5.835, 14.809], [0.406, 3.34, 15.465], [3.901, 7.224, 16.357], [5.704, 7.016, 12.275], [0.734, 6.203, 18.246], [8.98, 2.622, 16.523]]}, "structure_after_r2SCAN": {"cell_angstrom": [10.5, 10.5, 29.0], "elements": "O O Si O O O O Si O O O Si O O O Si O Si Si O O O O O O O Si O Si Si O O O Si O O Si O Si O Si O O O O Si O O Si O Si O O O O Si O O Si O O Si Si O O Si Si O Si Si O O O Hf O Hf O Hf Hf Hf Hf Hf O O O O O Hf O O O O O O O Hf O Hf O Hf O Hf O O Hf O Hf O Hf O O O Hf O O O O Hf O O O O O Hf O Hf Hf O O O Hf O Hf O O O O Hf O Hf O O O O O O O Ca Ca Sc O O Sc Sc Ca Sc O O O O O Ca", "tags": "011101100111100111110100110110010101000001100110000011000111101100001101111222121222221211121211222122211122121111222122121211211211111122222121111111111111111111", "positions_angstrom": [[8.967, 6.445, 8.412], [5.701, 9.254, 10.727], [0.491, 4.831, 11.458], [4.643, 6.792, 9.992], [9.405, 0.626, 8.298], [7.433, 8.762, 12.774], [9.518, 4.844, 10.605], [9.169, 3.607, 6.543], [5.308, 5.463, 5.584], [8.79, 5.198, 16.902], [6.45, 1.118, 11.532], [6.642, 8.183, 11.548], [1.545, 3.797, 10.677], [7.286, 8.563, 8.176], [1.901, 3.538, 7.825], [7.98, 1.752, 11.85], [7.149, 0.326, 9.258], [2.065, 4.352, 9.214], [8.714, 0.082, 9.584], [2.695, 9.553, 9.892], [4.008, 9.13, 7.665], [3.676, 4.601, 9.283], [6.119, 5.39, 8.017], [0.86, 5.498, 9.085], [2.091, 1.268, 13.95], [8.803, 2.707, 18.701], [3.455, 10.267, 8.66], [8.891, 6.617, 14.534], [2.661, 9.538, 11.502], [6.698, 5.622, 6.465], [3.082, 10.198, 5.503], [9.077, 1.027, 10.839], [2.336, 0.606, 7.836], [5.858, 0.308, 10.228], [7.866, 4.524, 6.118], [2.332, 3.982, 13.998], [9.377, 0.523, 6.671], [7.292, 7.122, 6.109], [1.704, 3.716, 6.222], [3.676, 7.601, 5.369], [1.979, 0.696, 6.242], [1.231, 9.751, 12.204], [3.214, 8.035, 11.963], [3.804, 6.419, 7.549], [4.608, 0.813, 9.183], [3.714, 4.244, 13.25], [3.627, 0.249, 11.99], [8.884, 2.026, 6.219], [8.414, 7.812, 9.086], [9.402, 3.874, 8.128], [4.685, 5.792, 8.74], [0.396, 0.261, 6.094], [7.608, 3.296, 11.934], [4.838, 4.674, 14.309], [2.661, 4.949, 5.66], [9.754, 5.168, 9.033], [0.123, 4.007, 5.861], [0.867, 6.307, 11.798], [7.992, 5.668, 15.538], [3.637, 5.384, 12.09], [7.594, 7.335, 10.469], [7.172, 8.71, 6.542], [0.798, 4.401, 14.28], [4.091, 2.737, 12.719], [8.358, 9.813, 6.173], [4.127, 9.036, 6.048], [3.829, 6.07, 5.966], [2.122, 2.226, 5.666], [4.215, 6.8, 11.57], [3.573, 1.243, 13.286], [5.762, 9.239, 5.876], [9.295, 9.041, 9.679], [2.198, 3.848, 17.699], [4.057, 3.093, 18.102], [3.275, 6.709, 19.151], [3.534, 9.585, 21.985], [0.032, 5.704, 23.464], [1.781, 1.748, 23.088], [3.562, 8.259, 17.923], [7.029, 4.341, 21.995], [5.242, 5.857, 19.38], [1.782, 7.0, 23.093], [8.772, 5.751, 21.513], [7.034, 8.148, 23.519], [8.77, 0.5, 21.501], [0.032, 8.146, 23.515], [3.54, 9.602, 19.899], [0.031, 4.338, 21.99], [6.976, 4.76, 19.797], [5.615, 7.628, 18.471], [8.272, 7.11, 18.874], [5.285, 8.47, 21.704], [5.741, 1.812, 18.169], [1.781, 5.75, 21.509], [8.778, 10.404, 17.746], [0.139, 9.797, 16.849], [7.029, 2.896, 23.517], [7.031, 9.587, 21.985], [8.778, 3.224, 21.701], [8.812, 5.224, 19.063], [8.781, 8.47, 21.701], [0.03, 9.586, 21.986], [7.026, 0.454, 23.459], [1.755, 9.224, 18.077], [5.495, 0.686, 16.147], [7.046, 10.031, 19.649], [8.777, 1.75, 23.087], [5.28, 3.224, 21.703], [0.01, 0.447, 13.514], [5.283, 5.752, 21.511], [3.743, 4.363, 19.846], [6.734, 9.476, 16.06], [8.776, 0.915, 19.416], [3.435, 1.649, 19.418], [3.533, 0.451, 23.458], [1.783, 3.221, 21.698], [0.032, 2.894, 23.51], [7.461, 8.63, 17.884], [5.279, 0.501, 21.499], [3.532, 8.145, 23.515], [4.667, 9.975, 17.649], [1.782, 8.471, 21.701], [0.033, 4.508, 19.915], [5.283, 7.0, 23.097], [1.058, 1.153, 17.731], [1.866, 0.302, 19.362], [5.28, 1.746, 23.088], [0.077, 0.776, 15.482], [3.724, 2.008, 16.415], [0.024, 0.453, 23.458], [5.112, 0.4, 19.39], [7.662, 4.38, 14.664], [1.786, 5.221, 19.16], [9.09, 8.292, 16.603], [6.784, 6.704, 15.894], [1.0, 8.425, 15.73], [7.028, 5.704, 23.475], [8.78, 7.001, 23.097], [3.528, 2.893, 23.517], [3.532, 4.337, 21.992], [1.779, 0.498, 21.505], [-0.038, 10.324, 19.878], [3.532, 5.703, 23.467], [5.096, 4.825, 17.602], [6.906, 1.869, 15.72], [-0.029, 4.125, 12.865], [9.73, 9.282, 13.932], [6.291, 2.806, 13.864], [8.224, 5.29, 12.554], [0.013, 6.792, 16.314], [4.773, 0.785, 14.263], [8.704, 1.356, 13.257], [8.007, 8.557, 14.695], [4.952, 5.918, 15.917], [0.953, 7.757, 13.46], [1.714, 2.162, 16.114], [0.904, 5.903, 14.76], [0.254, 3.408, 15.399], [3.718, 7.329, 16.226], [5.678, 7.026, 12.241], [0.564, 6.311, 18.122], [8.803, 2.676, 16.395]]}, "run_times": ["melt and quench of 2 cells with the learned potential PET-MAD, 64 runs (162 atoms): 2,606 to 8,072 s each on 4 vCPUs (AMD EPYC, Intel Xeon).", "r²SCAN relaxation, 128 runs (162 atoms): 84 to 991 s each on 16 vCPUs (AMD EPYC, Intel Xeon).", "HSE06 single point, 4 runs (162 atoms): 425 to 813 s each on 16 vCPUs (AMD EPYC, Intel Xeon)."]}